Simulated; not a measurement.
{"step": "Ti(C6H6)2* → Ti(cyclo[CCHCHCHCHCH])(C6H6)* + H*", "covered_by": "N(CH3)2*, 7 in the cell, or 3.9 a nm²", "abbreviations": {"C6H6": "benzene, C6H6"}, "face": "C54-TiSi₂(111)", "about": "Part of a network of reactions for the thermal atomic layer deposition of TiSi2 on itself. The slab was cut from the crystal at rev-vdW-DF2's lattice (a = 4.805, b = 8.267, c = 8.541 Å), and is 6.9 Å thick, with its lowest 42% of atoms held and Si outermost. In rev-vdW-DF2 it had the lowest surface energy of 26 endings of 9 low-index faces that aren't polar, each in its smallest cell, at chemical potentials midway between those of the film's equilibria with its two neighbouring solids. In rev-vdW-DF2's tests of this slab with Cl, CO and an adatom, a finer k-mesh than the energies' moved an energy of adsorption by up to 0.01 eV (1.1%), a wider cell (where the site was the same) by 0.006 eV (0.5%), and more held layers by 0.04 eV (3.5%), where the percentages are of those energies' mean size. The film is taken to be this form of the crystal, though it may grow in another, or be amorphous.", "method": "Plane-wave PAW DFT in our DFT code. rev-vdW-DF2 made the structures and vibrations, from starts that learned potentials proposed, and r²SCAN+rVV10, optB88-vdW and RPBE are single points on those structures. optB88-vdW is close kin to rev-vdW-DF2, so their agreement shows little. RPBE has no dispersion, so it binds large fragments too weakly, to the slab and to each other. A star marks what is adsorbed. Energies are electronic, with no zero-point energy unless they say so. PET-MAD ran with D3 dispersion. The slab is Ti32Si64, with its lowest 40 atoms held, in a cell of 1.82 nm² by 27.5 Å, with a dipole correction. Its k-mesh is 2×2 shifted for structures and 2×2 shifted for energies, which are extrapolated from a Gaussian smearing of 0.2 eV. Each energy had a search for lower electronic states. rev-vdW-DF2's also tested for a magnet, and the other methods have spin only where it found one. In a bond or a structure the slab's atoms are marked (s) and the layer's (l), and z is from the slab's highest atom under the layer alone. Atoms count as bonded within 1.22 times the sum of their covalent radii plus 0.1 Å, and hollows of different stacking aren't told apart. Wavenumbers are with the slab held still, so by the reduced mass the stretch of a bond to one of its atoms is too low, by up to about half where that atom is much the lighter. The layer is held still too, so the stretch of a heavy atom's bond to one of its light atoms can be several times too low. The layer's copies are spectators, and whatever the equation names is added to them. Every structure has that same count, which stay whole on the slab but are arranged anew, and its energy is taken against the layer alone, as its own search arranged it, which needn't be the lowest way. What is added can squeeze the spectators into the rest of a small cell, which can cost more than on a wide face at this coverage. Only a metal atom that is added, bare or in a complex, may bond to spectators, and not if one of its ligands is their like. Any other bond to one counts as another species, and so as another step. Whether such a layer would form, or last at a process's temperature, isn't tested here. Each reactant and product is at its lowest found, in a cell of its own with the whole layer. But Ti(C6H6)2* was sought by landing the free molecule, so a lower form may lie behind a barrier. A path may pass through such a form, and the values still count from the given one.", "the_layer_alone_in_rev-vdW-DF2": {"copies_by_their_bonds": {"N to 1 Si and 1 Ti": 5, "N to 1 Si": 2}}, "search": "The learned potential PET-MAD began 18 scans and 40 guesses with the bonds half made, tried tops in 64 further arrangements of the spectators, and refined the lowest. DFT tried 2 of its lowest paths, and a lower one may exist. Moves between sites, of the spectators too, are taken to be faster than the step.", "known_errors": ["Against 15 barriers of small molecules on Ru, Rh, Ir and NiAl, derived from measurements (three are those of functionals that match molecular beams, one of them RPBE), the mean absolute error was 0.41 eV (46% of the mean size) in rev-vdW-DF2, 0.50 (55%) in r²SCAN+rVV10, 0.35 (39%) in optB88-vdW and 0.16 (18%) in RPBE. On average rev-vdW-DF2 put the 7 from the gas 0.56 eV (77%) too low, the 5 splittings on the surface 0.29 eV (31%) too low and the 3 recombinations 0.28 eV (22%) too high. In rev-vdW-DF2, 29 differences between them of over 0.2 eV (0.87 on average) were 58% off, and 86% had the right sign. So rev-vdW-DF2 missed our pass mark (0.2 eV and 25%, with differences under 50% off and 85% right in sign). RPBE met it. Trends between faces are barely tested. No measured case had a halogen, a precursor or a large ligand, or was on Mo or a silicide.", "In all 26 whole reactions that were checked against tabulated enthalpies (of metal halides, carbonyls and RuO₄), all four methods put the way from the gaseous precursor to the film too far uphill, by a mean 1.6 to 1.9 eV a molecule (47% to 57% of the mean size). Their spread doesn't show this error, and how it's shared among the steps is unknown.", "That check is of clean faces. Among spectators only two values were checked, water's binding among O on Ru and CO's barrier to burning among O on Rh (with 0.44 of a layer, against the measured 0.5), and the mean absolute error was 0.18 eV (20% of the mean size) in rev-vdW-DF2, 0.33 (37%) in r²SCAN+rVV10, 0.18 (21%) in optB88-vdW and 0.27 (30%) in RPBE. These are too few for a pass.", "A lower arrangement may exist. A fragment that is no step's reactant has seldom had such a start.", "Of 161 random states and tops on covered faces, a search twice as long from another seed found one lower by over 0.1 eV for 29 (18%), by 1.12 eV at most, and only a higher one for 25. It found one for 1 of the 2 that had none.", "In 14 random cases with no spin in the narrower cells, VASP's r²SCAN+rVV10 gave the saddles' heights over their two ends within 0.008 eV of this program's on average (1.0% of their mean size), and 0.04 eV at worst."], "outcome": "The top is a saddle that was converged on DFT's forces, with a negative curvature along its mode. DFT relaxations from its two sides gave the structures before and after it. Those could stop at 0.05 eV/Å, so either may be a shelf and no true minimum.", "top_above_the_reactants_eV": {"covered": {"rev-vdW-DF2": 1.82, "r²SCAN+rVV10": 1.86, "optB88-vdW": 1.76, "RPBE": 3.56, "range": "1.80 eV, 80% of their mean size (0.10 eV without RPBE)"}, "clean": {"rev-vdW-DF2": 0.58, "r²SCAN+rVV10": 0.61, "optB88-vdW": 0.7, "RPBE": 0.75}}, "top_above_the_free_molecule_eV": {"covered": {"rev-vdW-DF2": 1.29, "r²SCAN+rVV10": 1.27, "optB88-vdW": 1.04, "RPBE": 3.89, "range": "2.85 eV, 152% of their mean size (0.25 eV without RPBE)", "signs": "agree"}, "clean": {"rev-vdW-DF2": -0.48, "r²SCAN+rVV10": -0.55, "optB88-vdW": -0.46, "RPBE": 0.99}}, "rise_of_the_top_from_the_clean_face_eV": {"rev-vdW-DF2": 1.77, "r²SCAN+rVV10": 1.82, "optB88-vdW": 1.49, "RPBE": 2.9, "range": "1.41 eV, 71% of their mean size (0.33 eV without RPBE)", "signs": "agree"}, "rates": {"about": "By transition-state theory, at kT/h over the highest in free energy of the top and the two sides, with no tunnelling, diffusion or count of equivalent paths. Where two fragments meet, a constant is per site, and is to be multiplied by both coverages. The adsorbate's atoms vibrate harmonically on a rigid slab, with imaginary modes and those under 50 cm⁻¹ raised to that, which understates the entropy of what is loosely bound. They leave out the layer's own vibrations and the entropy of its arrangements. The products apart have no energy here, so no rise to them is counted.", "°C": [200, 300, 400], "forward": {"rev-vdW-DF2_zero_point_change_to_the_top_eV": -0.11, "rev-vdW-DF2_prefactor_over_the_top_at_300_°C_per_s": "5.5e+10", "log10_rate_constant_per_s": {"rev-vdW-DF2": [-7.5, -4.3, -2.0], "r²SCAN+rVV10": [-7.9, -4.6, -2.4], "optB88-vdW": [-6.8, -3.8, -1.6], "RPBE": [-26.0, -19.6, -15.1], "range": [19.2, 15.8, 13.5], "range_without_RPBE": [1.1, 0.8, 0.8]}}, "from_the_gas": {"about": "Of an ideal gas that is trapped at every collision, and then either leaves or takes this step, on 15 sites a nm². It assumes a free way to where the path begins, which may be a ready hole in the layer, so the real chance may be orders of magnitude lower.", "collisions_per_site_and_s_at_10_Pa": [5700.0, 5100.0, 4700.0], "log10_chance_per_collision_if_the_way_in_is_free": {"rev-vdW-DF2": [-19.1, -16.7, -14.9], "r²SCAN+rVV10": [-18.9, -16.5, -14.8], "optB88-vdW": [-16.4, -14.4, -13.0], "RPBE": [-46.8, -39.6, -34.5], "range": [30.4, 25.2, 21.5], "range_without_RPBE": [2.7, 2.3, 1.9]}}}, "in_rev-vdW-DF2": {"apart": {"Ti(C6H6)2*": "it lies clear of the slab"}, "along_the_path": {"before": {"eV_against_the_top_on_the_structures_mesh": -0.13, "parting_C24–H25_Å": 1.17, "bonded": "Ti to 1 Si; C to 1 Si and 1 Ti; H to 1 Ti"}, "top": {"eV_against_the_top_on_the_structures_mesh": 0.0, "parting_C24–H25_Å": 1.48, "bonded": "Ti to 1 Si; C to 1 Si and 1 Ti; H to 1 Ti"}, "after": {"eV_against_the_top_on_the_structures_mesh": -0.73, "parting_C24–H25_Å": 2.89, "bonded": "Ti to 1 Si; C to 1 Si and 1 Ti; H to 1 Si and 1 Ti"}}, "at_the_top": {"bonds_to_the_slab_Å": {"Ti1–Si(s)": [2.76], "C24–Si(s)": [2.05], "C24–Ti(s)": [2.44], "H25–Ti(s)": [1.8]}, "own_bonds_Å": {"Ti1–C2": 2.31, "Ti1–C4": 2.33, "C2–C4": 1.42, "Ti1–C6": 2.3, "C4–C6": 1.42, "Ti1–C8": 2.34, "C6–C8": 1.42, "Ti1–C10": 2.38, "C8–C10": 1.41, "Ti1–C12": 2.35, "C2–C12": 1.42, "C10–C12": 1.41, "Ti1–C14": 2.24, "Ti1–C16": 2.26, "C14–C16": 1.41, "Ti1–C18": 2.27, "C16–C18": 1.42, "Ti1–C20": 2.27, "C18–C20": 1.42, "Ti1–C22": 2.29, "C20–C22": 1.41, "Ti1–C24": 2.4, "C14–C24": 1.47, "C22–C24": 1.46}, "bader_charge_e": -0.55, "bader_charges_e": {"Ti1": 1.39, "C2": -0.14, "C4": -0.1, "C6": -0.13, "C8": -0.14, "C10": -0.13, "C12": -0.15, "C14": -0.19, "C16": -0.14, "C18": -0.14, "C20": -0.15, "C22": -0.18, "C24": -0.63}, "work_function_eV": {"the_layer_alone": 3.21, "with_it": 3.07}, "wavenumbers_cm-1": "880i 62 71 79 95 105 129 147 200 211 260 297 301 366 381 407 415 420 430 489 581 591 596 600 624 628 676 727 740 769 800 805 816 835 854 872 892 897 934 962 978 986 989 1005 1010 1013 1104 1111 1129 1131 1146 1216 1301 1314 1369 1370 1388 1420 1422 1428 1438 1476 1482 1604 3053 3063 3078 3081 3096 3099 3104 3109 3113 3117 3120", "to_the_nearest_spectators_Å": ["H15–H(l) 2.07", "H23–H(l) 2.24", "H9–N(l) 2.26"], "structure_Å": "Ti1 0.00 0.00 2.63; C2 1.89 -0.26 3.93; H3 2.30 -1.20 4.31; C4 0.94 0.46 4.70; H5 0.63 0.06 5.67; C6 0.35 1.64 4.20; H7 -0.41 2.15 4.78; C8 0.79 2.18 2.96; H9 0.35 3.07 2.52; C10 1.80 1.51 2.24; H11 2.11 1.91 1.28; C12 2.33 0.28 2.70; H13 3.06 -0.25 2.08; C14 -2.15 0.22 2.02; H15 -2.63 1.08 1.57; C16 -2.11 0.06 3.42; H17 -2.54 0.84 4.06; C18 -1.46 -1.05 4.01; H19 -1.41 -1.14 5.10; C20 -0.85 -2.03 3.18; H21 -0.30 -2.86 3.63; C22 -0.92 -1.91 1.78; H23 -0.42 -2.65 1.15; C24 -1.66 -0.84 1.12; H25 -2.94 -1.23 0.49; Si(s) -0.30 0.10 -0.11; Ti(s) -2.43 -0.90 -1.20; H(l) -4.63 1.57 1.81; H(l) 1.39 -3.62 2.05; N(l) -0.87 4.77 1.65"}}, "notes": ["Ti(C6H6)2* is bound differently on the clean face (Ti to 1 Si), so the two faces' values are of unlike states.", "In RPBE the reactant lies above the free molecule at this structure, so barriers and rates from that state mean little there."], "notes_on_the_results": {"doubts": ["The top, with the layer, moves an atom of the slab by about 0.78 Å, so it doesn't simply lie on the face as that was cut."]}, "run_times": ["a search for a fragment's layers with the learned potential PET-MAD (222 atoms): 10,465 s on 16 vCPUs (Intel Xeon).", "anneals by molecular dynamics, and relaxations with a learned potential, and not DFT (159 atoms): 111 s on one shared H100.", "relaxations with a learned potential, and not DFT (159 atoms): 2 s on one shared H100.", "rev-vdW-DF2 relaxation of a slab in our DFT code, 5 runs (159 atoms): 265 to 715 s each on 16 vCPUs (AMD EPYC, Intel Xeon).", "rev-vdW-DF2 single point on a slab in our DFT code, with a search for lower electronic states, 4 runs (159 to 184 atoms): 41 to 319 s each on 16 vCPUs (AMD EPYC).", "a search for a fragment's poses with the learned potential PET-MAD (121 atoms): 1,454 s on 16 vCPUs (AMD EPYC).", "a search for a step's saddles with the learned potential PET-MAD, 2 runs (121 to 184 atoms): 1,557 to 2,337 s each on 16 vCPUs (AMD EPYC).", "a search for a fragment's poses among spectators with the learned potential PET-MAD (184 atoms): 1,332 s on 16 vCPUs (Intel Xeon).", "rev-vdW-DF2 search for a saddle and its ends in our DFT code, with the learned potential PET-MAD choosing the steps (184 atoms): 5,511 s on 16 vCPUs (Intel Xeon).", "r²SCAN+rVV10 single point on a slab in our DFT code, with a search for lower electronic states, 2 runs (159 to 184 atoms): 133 to 287 s each on 16 vCPUs (AMD EPYC, Intel Xeon).", "optB88-vdW single point on a slab in our DFT code, with a search for lower electronic states, 2 runs (159 to 184 atoms): 103 to 166 s each on 16 vCPUs (AMD EPYC, Intel Xeon).", "RPBE single point on a slab in our DFT code, with a search for lower electronic states, 2 runs (159 to 184 atoms): 43 to 76 s each on 16 vCPUs (AMD EPYC, Intel Xeon).", "rev-vdW-DF2 force constants of an adsorbate by finite differences in our DFT code, 5 runs (184 atoms): 1,307 to 3,170 s each on 16 vCPUs (AMD EPYC, Intel Xeon)."]}